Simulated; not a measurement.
{"property": "XPS core-level shifts at a defect", "host": "wurtzite AlN", "formula": "AlN", "space_group": "P6_3mc", "defect": "Ta on a site of Al", "symbol": "Ta_Al(+2)", "charge": 2, "series": ["Core-level shifts of the host's atoms around a guest on a site of Al in wurtzite AlN"], "method": "Every value is calculated by DFT, and not measured, in the plane-wave PAW program VASP 6.6.1. The cell has 160 sites, on a lattice from r²SCAN in our DFT code, with one mean-value k-point, a cutoff of 410 eV and the PAW files Al_GW, N and Ta_pv. The start is the lowest state of this charge in an earlier search of many sites, shapes and spins, in r²SCAN and HSE06. Its relaxation is in the meta-GGA r²SCAN, as a closed shell. That state's bonds, charges and core levels are used to choose at most three atoms, within 5.5 Å of the defect. On that structure, r²SCAN, the screened hybrid HSE06 and the GGA PBEsol give each one's binding energy as the difference of two total energies (ΔSCF), without and with a whole core hole. Its electron leaves the cell, the valence electrons relax, and the atoms and the other core electrons are held. The hole has no spin, and there is no spin–orbit coupling. Such an energy holds a constant of the PAW file, so only its shift is given, from a reference in the same supercell. Our own code aligns each cell with the perfect one by its far atoms' core levels, and takes out the potential of a charged defect's images, as Kumagai and Oba's point charges (Phys. Rev. B 89, 195205) in the crystal's calculated static permittivity. Bader charges are from critic2, with the smooth valence density summed in the whole density's basins, so they can differ from all-electron ones. The warm-ups start from neutral atoms' density, which in a charged cell draws a harmless warning from VASP's mixer (BRMIX).", "definitions": "A positive shift is to a higher binding energy. It's that between two peaks of one sample, with one Fermi level, in the limit of few defects. A defect that moves the Fermi level also moves all the peaks together, which isn't counted. A charged defect's own potential is counted, with no screening by free carriers or by a nearby defect of the other sign. The initial-state part is from the Kohn–Sham core level in the ground state, and the screening part is the rest, which is negative where the electrons screen the hole better than at the reference. The final state is the one that an SCF with a closed shell reached, and there are no satellites, widths or intensities. Few atoms lie beside a dilute defect, so a shift doesn't show that its peak could be seen. A small v is a vacancy.", "lab_check": "This method missed its lab check, whose mark was a mean miss of 25%. On 36 shifts of a host's atom with one or two known bonds changed, r²SCAN's mean miss was 0.63 eV, or 56% of the measured shifts' mean size (59% in HSE06 and 52% in PBEsol). Of the 34 that were measured at 0.3 eV or more, it gave 33 the right sign and 1 almost no shift, but it gave the smaller shift of Si–H in silicon the wrong sign. All are lines of O, C, Si, Ge or As, so no metal's line was checked, and none was measured at a lone defect in a bulk crystal. They are of the same bond at a surface, at an interface or in a film, where its strain, screening and charge differ. Our shift was too large in 13 of the 14 where our defect was charged (mostly O–H), and too small in 15 of the 22 where it was neutral. On 6 shifts between two forms of a guest, mostly in heavily doped or implanted samples, r²SCAN's mean miss was 2.55 eV (89%), with every sign right. Most of that miss is from two shifts in SiO₂ between forms of opposite charge, which it made about 2.5 times too large.", "known_error": "In our tests in r²SCAN, a cell about twice as large moved 35 shifts at 16 charged defects by a mean 0.02 eV (1.5% of their mean size) and at most 0.08, and 12 shifts at 6 neutral ones by a mean 0.04 eV (6%) and at most 0.15, at a deep defect in silicon. A cutoff of 600 eV with harder PAW files for the light elements moved 20 shifts by a mean 0.01 eV (0.7%). Like atoms' core levels in the perfect cells differ by up to 0.04 eV, and mostly by under 0.01, so a shift of under 0.1 eV means little. Searching 47 defects again, with three times the random moves, found a state that was over 0.1 eV lower at 5 of their 154 stable charges (3%), all in oxides.", "notes": ["Ta's own line isn't given, as this defect is the reference for Ta's other forms in this crystal.", "In our tests on a few gas molecules, the frozen core of this PAW file for Al put two Al 2p shifts a mean 0.15 eV (12%) off all-electron ΔSCF's in PySCF."], "lines": [{"line": "N 1s", "atom": "N2", "which": "the N whose bonds the defect changes most, or one of several such, which is on or near a site of its own, 1.9 Å from the nearest part of the defect", "neighbours_in_r²SCAN": "1 Ta at 1.94 Å and 3 Al at 1.94 to 1.96 Å", "Bader_charge_in_r²SCAN_e": -2.06, "against": "the line of N in the perfect crystal", "shift_eV": {"r²SCAN": 1.74, "HSE06": 1.78, "PBEsol": 1.68}, "agreement_between_methods": "The three methods agree on the sign. They span 0.10 eV, or 6% of their mean size.", "parts_in_r²SCAN_eV": {"initial_state": 2.05, "screening": -0.31}, "alignment_and_images_included_in_r²SCAN_eV": 0.83, "reference_sites_in_r²SCAN": [{"neighbours": "4 Al at 1.89 to 1.90 Å", "Bader_charge_e": -2.4}]}, {"line": "Al 2p", "atom": "Al9", "which": "of the Al at and around the defect, the one with the largest initial-state shift, which is on or near a site of its own, 3.1 Å from the nearest part of the defect", "neighbours_in_r²SCAN": "4 N at 1.85 to 1.96 Å", "Bader_charge_in_r²SCAN_e": 2.4, "against": "the line of Al in the perfect crystal", "shift_eV": {"r²SCAN": 1.13, "HSE06": 1.14, "PBEsol": 1.1}, "agreement_between_methods": "The three methods agree on the sign. They span 0.04 eV, or 4% of their mean size.", "parts_in_r²SCAN_eV": {"initial_state": 1.15, "screening": -0.02}, "alignment_and_images_included_in_r²SCAN_eV": 0.81, "reference_sites_in_r²SCAN": [{"neighbours": "4 N at 1.89 to 1.90 Å", "Bader_charge_e": 2.4}]}], "structure_in_r²SCAN": {"shape": "One Ta lies on a 4-fold site of Al, with 4 N at 1.94 to 1.95 Å.", "largest_force_eV_per_Å": 0.02, "triplet_above_the_closed_shell_at_this_structure_and_k_point_eV": 4.2, "nearest_and_most_shifted_atoms": {"columns": "atom, x, y and z (Å from the defect's middle), Bader charge (e), and initial-state shift (eV; Al 2p and N 1s) from its own site in the perfect crystal, or for one of the defect's own atoms from its reference", "rows": ["Ta1 0.000 0.000 0.000 +2.42 –", "N2 -1.614 0.932 -0.546 -2.06 +2.05", "N3 1.614 0.932 -0.546 -2.06 +2.05", "N4 0.000 -1.864 -0.545 -2.06 +2.05", "N5 0.000 0.001 1.952 -2.06 +2.19", "N6 0.000 0.001 -2.945 -2.39 +1.34", "Al7 1.592 0.920 -2.506 +2.40 +1.15", "Al8 -1.592 0.920 -2.506 +2.40 +1.15", "Al9 0.000 -1.839 -2.507 +2.40 +1.15", "Al10 3.184 -0.019 0.082 +2.40 +1.10", "Al11 -3.184 -0.018 0.082 +2.40 +1.10", "Al12 0.000 -1.854 2.593 +2.40 +1.15", "Al13 1.606 0.929 2.594 +2.40 +1.15", "Al14 -1.610 -2.752 0.082 +2.40 +1.11", "Al15 -1.578 2.771 0.083 +2.40 +1.09", "Al16 1.578 2.771 0.083 +2.40 +1.10"]}, "primitive_cell_Å": ["3.1071 0.0000 0.0000", "-1.5536 2.6908 0.0000", "0.0000 0.0000 4.9789"], "supercell_matrix": [[-4, 0, 0], [1, -2, 2], [2, 5, 0]], "nearest_image_Å": 12.4}, "run_times": ["r²SCAN relaxation in VASP, with core levels and a triplet's single point (160 atoms): 398 s on 16 vCPUs (AMD EPYC).", "r²SCAN relaxation of the perfect cell in VASP, with core levels (160 atoms): 205 s on 16 vCPUs (AMD EPYC).", "r²SCAN single point in VASP, and its Bader charges in critic2, 2 runs (160 atoms): 225 to 245 s each on 16 vCPUs (AMD EPYC, Intel Xeon).", "r²SCAN single points without a core hole and with each, in VASP, from a semilocal warm-up, 3 runs (160 atoms): 252 to 385 s each on 16 vCPUs (AMD EPYC).", "HSE06 single point without a core hole, in VASP, from a semilocal warm-up, 2 runs (160 atoms): 627 to 640 s each on 16 vCPUs (AMD EPYC, Intel Xeon).", "HSE06 single point with a core hole, in VASP, from a semilocal warm-up, 4 runs (160 atoms): 383 to 582 s each on 16 vCPUs (AMD EPYC).", "PBEsol single points without a core hole and with each, in VASP, from a semilocal warm-up, 3 runs (160 atoms): 89 to 194 s each on 16 vCPUs (AMD EPYC, Intel Xeon).", "PBEsol single point without a core hole, in VASP, from a semilocal warm-up (160 atoms): 59 s on 16 vCPUs (Intel Xeon)."]}